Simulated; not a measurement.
{"material": "amorphous Ga₂Mg₂O₅ on GaN", "family": "amorphous insulators on GaN and silicon carbide", "design": {"channel": "GaN", "host": "Mg", "guest": "Ga", "share": 0.5, "nitrogen": 0}, "what": "one periodic stack of amorphous Ga₂Mg₂O₅ and GaN(0001), with two interfaces", "formula": "Ga150Mg30H18N120O84", "method": "Quenched from the melt with the learned potential PET-MAD, and partly relaxed in r²SCAN with the channel's inner planes held. The barriers use this stack's line-up, HSE06 edges for the channel, and dielectric-dependent PBE0 edges for the vibrating glass. The channel is two mirrored halves, whose backs are capped with hydrogen and face each other across a gap.", "check_against_measurements": {"summary": "Barriers for holes were compared with 18 photoemission values from three groups, mostly of simple oxides on GaN. A change of insulator within one group's values was 0.63 eV off, against 1.03 eV for predicting no change, but among the metal oxides alone it was hardly better than predicting no change. Barriers for electrons failed the same check (1.6 eV off, no better than no change), and oxynitrides, the interface's own dipole and the other properties are unchecked.", "properties": {"barrier for holes": {"bar": "missed, with an error in a change of 0.63 eV, where 0.5 was allowed and predicting no change gives 1.03", "least_change_taken_as_resolved": "0.65 eV"}}, "failed": {"barrier for electrons": "an error in a change of 1.63 eV, against a bar of 0.50 and 1.60 for predicting no change"}}, "caveats": ["The hybrid's gaps of these glasses can miss those of real films by about 2 eV either way. Silica's is 9.9 eV against a measured 8.9 (Afanas'ev and Stesmans, 2000), and MgO's barriers on GaN are 2.3 eV for holes and 0.1 for electrons, against a measured 1.2 and 2.8 (Supardan and colleagues, 2019)."], "caution": "Some of these results are doubtful; see the notes after them.", "against_photoemission": "This very pair wasn't compared. In the check's Ga₂O₃ on GaN, the insulator's conduction edge over the channel's valence edge is 0.38 eV below one group's measured value, and the barrier for holes is within 0.1 eV of one group's measured value. In the check's MgO on GaN, the insulator's conduction edge over the channel's valence edge is 2.91 eV below one group's measured value, and the barrier for holes is 1.12 eV above one group's measured value. This design may miss by another amount.", "quench_ps": 13.8, "barriers_ev": {"electrons": 0.435, "holes": 1.566}, "r2scan_gap_at_one_k_point_ev": 2.108, "largest_force_left_ev_angstrom": 0.1, "structure_from_learned_potential": {"lattice_angstrom": [[9.567, 5.524, 0.0], [-9.567, 5.524, 0.0], [0.0, 0.0, 46.408]], "sites_fractional": [["Ga", 0.9981, 0.5005, 0.6041], ["Ga", 0.1694, 0.836, 0.6057], ["Ga", 0.0005, 0.0005, 0.6056], ["Ga", 0.168, 0.3317, 0.6049], ["Ga", 0.3328, 0.6673, 0.6069], ["Ga", 0.3329, 0.1627, 0.603], ["Ga", 0.5028, 0.5025, 0.6029], ["Ga", 0.6702, 0.8402, 0.6048], ["Ga", 0.5022, 0.0005, 0.6033], ["Ga", 0.6658, 0.333, 0.6036], ["Ga", 0.8331, 0.6679, 0.6041], ["Ga", 0.8342, 0.1717, 0.607], ["N", 0.1682, 0.6683, 0.5917], ["N", 0.3345, 0.9981, 0.5902], ["N", 0.1671, 0.1653, 0.5903], ["N", 0.3336, 0.5019, 0.5917], ["N", 0.4985, 0.8315, 0.591], ["N", 0.4989, 0.3326, 0.5899], ["N", 0.6683, 0.6709, 0.5907], ["N", 0.8359, 0.0068, 0.5909], ["N", 0.6683, 0.1677, 0.5907], ["N", 0.8315, 0.5011, 0.5901], ["N", 0.0015, 0.8331, 0.5913], ["N", 0.0026, 0.3351, 0.5915], ["Ga", 0.1674, 0.6672, 0.5493], ["Ga", 0.3332, 0.9994, 0.5484], ["Ga", 0.1662, 0.1663, 0.5487], ["Ga", 0.3329, 0.5005, 0.5491], ["Ga", 0.4996, 0.8324, 0.549], ["Ga", 0.4999, 0.333, 0.5482], ["Ga", 0.6673, 0.6677, 0.5486], ["Ga", 0.834, 0.0015, 0.5492], ["Ga", 0.6677, 0.1668, 0.5487], ["Ga", 0.8332, 0.5003, 0.5484], ["Ga", 0.0005, 0.8337, 0.5491], ["Ga", 1.0, 0.3329, 0.5492], ["N", 0.0, 0.5, 0.5348], ["N", 0.1667, 0.8333, 0.5348], ["N", 0.0, 0.0, 0.5348], ["N", 0.1667, 0.3333, 0.5348], ["N", 0.3333, 0.6667, 0.5348], ["N", 0.3333, 0.1667, 0.5348], ["N", 0.5, 0.5, 0.5348], ["N", 0.6667, 0.8333, 0.5348], ["N", 0.5, 0.0, 0.5348], ["N", 0.6667, 0.3333, 0.5348], ["N", 0.8333, 0.6667, 0.5348], ["N", 0.8333, 0.1667, 0.5348], ["Ga", 0.0, 0.5, 0.4927], ["Ga", 0.1667, 0.8333, 0.4927], ["Ga", 0.0, 0.0, 0.4927], ["Ga", 0.1667, 0.3333, 0.4927], ["Ga", 0.3333, 0.6667, 0.4927], ["Ga", 0.3333, 0.1667, 0.4927], ["Ga", 0.5, 0.5, 0.4927], ["Ga", 0.6667, 0.8333, 0.4927], ["Ga", 0.5, 0.0, 0.4927], ["Ga", 0.6667, 0.3333, 0.4927], ["Ga", 0.8333, 0.6667, 0.4927], ["Ga", 0.8333, 0.1667, 0.4927], ["N", 0.1667, 0.6667, 0.4789], ["N", 0.3333, 1.0, 0.4789], ["N", 0.1667, 0.1667, 0.4789], ["N", 0.3333, 0.5, 0.4789], ["N", 0.5, 0.8333, 0.4789], ["N", 0.5, 0.3333, 0.4789], ["N", 0.6667, 0.6667, 0.4789], ["N", 0.8333, 1.0, 0.4789], ["N", 0.6667, 0.1667, 0.4789], ["N", 0.8333, 0.5, 0.4789], ["N", 0.0, 0.8333, 0.4789], ["N", 1.0, 0.3333, 0.4789], ["Ga", 0.1667, 0.6667, 0.4367], ["Ga", 0.3333, 1.0, 0.4367], ["Ga", 0.1667, 0.1667, 0.4367], ["Ga", 0.3333, 0.5, 0.4367], ["Ga", 0.5, 0.8333, 0.4367], ["Ga", 0.5, 0.3333, 0.4367], ["Ga", 0.6667, 0.6667, 0.4367], ["Ga", 0.8333, 1.0, 0.4367], ["Ga", 0.6667, 0.1667, 0.4367], ["Ga", 0.8333, 0.5, 0.4367], ["Ga", 0.0, 0.8333, 0.4367], ["Ga", 1.0, 0.3333, 0.4367], ["N", 0.0, 0.5, 0.4229], ["N", 0.1667, 0.8333, 0.4229], ["N", 0.0, 0.0, 0.4229], ["N", 0.1667, 0.3333, 0.4229], ["N", 0.3333, 0.6667, 0.4229], ["N", 0.3333, 0.1667, 0.4229], ["N", 0.5, 0.5, 0.4229], ["N", 0.6667, 0.8333, 0.4229], ["N", 0.5, 0.0, 0.4229], ["N", 0.6667, 0.3333, 0.4229], ["N", 0.8333, 0.6667, 0.4229], ["N", 0.8333, 0.1667, 0.4229], ["Ga", 0.0, 0.5, 0.3807], ["Ga", 0.1667, 0.8333, 0.3807], ["Ga", 0.0, 0.0, 0.3807], ["Ga", 0.1667, 0.3333, 0.3807], ["Ga", 0.3333, 0.6667, 0.3807], ["Ga", 0.3333, 0.1667, 0.3807], ["Ga", 0.5, 0.5, 0.3807], ["Ga", 0.6667, 0.8333, 0.3807], ["Ga", 0.5, 0.0, 0.3807], ["Ga", 0.6667, 0.3333, 0.3807], ["Ga", 0.8333, 0.6667, 0.3807], ["Ga", 0.8333, 0.1667, 0.3807], ["N", 0.1667, 0.6667, 0.3669], ["N", 0.3333, 1.0, 0.3669], ["N", 0.1667, 0.1667, 0.3669], ["N", 0.3333, 0.5, 0.3669], ["N", 0.5, 0.8333, 0.3669], ["N", 0.5, 0.3333, 0.3669], ["N", 0.6667, 0.6667, 0.3669], ["N", 0.8333, 1.0, 0.3669], ["N", 0.6667, 0.1667, 0.3669], ["N", 0.8333, 0.5, 0.3669], ["N", 0.0, 0.8333, 0.3669], ["N", 1.0, 0.3333, 0.3669], ["H", 0.3333, 1.0, 0.345], ["H", 0.1667, 0.1667, 0.345], ["H", 0.3333, 0.5, 0.345], ["H", 0.5, 0.8333, 0.345], ["H", 0.6667, 0.6667, 0.345], ["H", 0.6667, 0.1667, 0.345], ["H", 0.8333, 0.5, 0.345], ["H", 0.0, 0.8333, 0.345], ["H", 1.0, 0.3333, 0.345], ["Ga", 0.9991, 0.4973, 0.0009], ["Ga", 0.1645, 0.8326, 0.0016], ["Ga", 0.9958, 0.9966, 0.9996], ["Ga", 0.1644, 0.3309, 0.0002], ["Ga", 0.3289, 0.6613, 0.9982], ["Ga", 0.3335, 0.1641, 0.0021], ["Ga", 0.4951, 0.4973, 0.0009], ["Ga", 0.665, 0.829, 0.9994], ["Ga", 0.495, 0.9955, 0.0003], ["Ga", 0.6648, 0.3319, 0.0012], ["Ga", 0.8295, 0.6645, 0.9999], ["Ga", 0.8295, 0.1599, 1.0], ["N", 0.1662, 0.6649, 0.0137], ["N", 0.3307, 0.9971, 0.0153], ["N", 0.1638, 0.1638, 0.0136], ["N", 0.3294, 0.4979, 0.0139], ["N", 0.4966, 0.8271, 0.0129], ["N", 0.4985, 0.3334, 0.0146], ["N", 0.6631, 0.6627, 0.0139], ["N", 0.8294, 0.9942, 0.0141], ["N", 0.6635, 0.1633, 0.0134], ["N", 0.8333, 0.4997, 0.0139], ["N", 0.9959, 0.8304, 0.0139], ["N", 0.997, 0.3295, 0.0138], ["Ga", 0.1673, 0.6665, 0.0559], ["Ga", 0.3334, 0.9996, 0.0566], ["Ga", 0.1659, 0.1662, 0.0558], ["Ga", 0.3328, 0.5002, 0.0559], ["Ga", 0.4996, 0.8321, 0.0553], ["Ga", 0.5, 0.3337, 0.0564], ["Ga", 0.6665, 0.6666, 0.0559], ["Ga", 0.8328, 0.9991, 0.0559], ["Ga", 0.6664, 0.166, 0.0557], ["Ga", 0.8337, 0.5004, 0.056], ["Ga", 0.9993, 0.8332, 0.0559], ["Ga", 0.9996, 0.3327, 0.0559], ["N", 0.0, 0.5, 0.0698], ["N", 0.1667, 0.8333, 0.0698], ["N", 0.0, 0.0, 0.0698], ["N", 0.1667, 0.3333, 0.0698], ["N", 0.3333, 0.6667, 0.0698], ["N", 0.3333, 0.1667, 0.0698], ["N", 0.5, 0.5, 0.0698], ["N", 0.6667, 0.8333, 0.0698], ["N", 0.5, 0.0, 0.0698], ["N", 0.6667, 0.3333, 0.0698], ["N", 0.8333, 0.6667, 0.0698], ["N", 0.8333, 0.1667, 0.0698], ["Ga", 0.0, 0.5, 0.1119], ["Ga", 0.1667, 0.8333, 0.1119], ["Ga", 0.0, 0.0, 0.1119], ["Ga", 0.1667, 0.3333, 0.1119], ["Ga", 0.3333, 0.6667, 0.1119], ["Ga", 0.3333, 0.1667, 0.1119], ["Ga", 0.5, 0.5, 0.1119], ["Ga", 0.6667, 0.8333, 0.1119], ["Ga", 0.5, 0.0, 0.1119], ["Ga", 0.6667, 0.3333, 0.1119], ["Ga", 0.8333, 0.6667, 0.1119], ["Ga", 0.8333, 0.1667, 0.1119], ["N", 0.1667, 0.6667, 0.1257], ["N", 0.3333, 1.0, 0.1257], ["N", 0.1667, 0.1667, 0.1257], ["N", 0.3333, 0.5, 0.1257], ["N", 0.5, 0.8333, 0.1257], ["N", 0.5, 0.3333, 0.1257], ["N", 0.6667, 0.6667, 0.1257], ["N", 0.8333, 1.0, 0.1257], ["N", 0.6667, 0.1667, 0.1257], ["N", 0.8333, 0.5, 0.1257], ["N", 0.0, 0.8333, 0.1257], ["N", 1.0, 0.3333, 0.1257], ["Ga", 0.1667, 0.6667, 0.1679], ["Ga", 0.3333, 1.0, 0.1679], ["Ga", 0.1667, 0.1667, 0.1679], ["Ga", 0.3333, 0.5, 0.1679], ["Ga", 0.5, 0.8333, 0.1679], ["Ga", 0.5, 0.3333, 0.1679], ["Ga", 0.6667, 0.6667, 0.1679], ["Ga", 0.8333, 1.0, 0.1679], ["Ga", 0.6667, 0.1667, 0.1679], ["Ga", 0.8333, 0.5, 0.1679], ["Ga", 0.0, 0.8333, 0.1679], ["Ga", 1.0, 0.3333, 0.1679], ["N", 0.0, 0.5, 0.1817], ["N", 0.1667, 0.8333, 0.1817], ["N", 0.0, 0.0, 0.1817], ["N", 0.1667, 0.3333, 0.1817], ["N", 0.3333, 0.6667, 0.1817], ["N", 0.3333, 0.1667, 0.1817], ["N", 0.5, 0.5, 0.1817], ["N", 0.6667, 0.8333, 0.1817], ["N", 0.5, 0.0, 0.1817], ["N", 0.6667, 0.3333, 0.1817], ["N", 0.8333, 0.6667, 0.1817], ["N", 0.8333, 0.1667, 0.1817], ["Ga", 0.0, 0.5, 0.2239], ["Ga", 0.1667, 0.8333, 0.2239], ["Ga", 0.0, 0.0, 0.2239], ["Ga", 0.1667, 0.3333, 0.2239], ["Ga", 0.3333, 0.6667, 0.2239], ["Ga", 0.3333, 0.1667, 0.2239], ["Ga", 0.5, 0.5, 0.2239], ["Ga", 0.6667, 0.8333, 0.2239], ["Ga", 0.5, 0.0, 0.2239], ["Ga", 0.6667, 0.3333, 0.2239], ["Ga", 0.8333, 0.6667, 0.2239], ["Ga", 0.8333, 0.1667, 0.2239], ["N", 0.1667, 0.6667, 0.2376], ["N", 0.3333, 1.0, 0.2376], ["N", 0.1667, 0.1667, 0.2376], ["N", 0.3333, 0.5, 0.2376], ["N", 0.5, 0.8333, 0.2376], ["N", 0.5, 0.3333, 0.2376], ["N", 0.6667, 0.6667, 0.2376], ["N", 0.8333, 1.0, 0.2376], ["N", 0.6667, 0.1667, 0.2376], ["N", 0.8333, 0.5, 0.2376], ["N", 0.0, 0.8333, 0.2376], ["N", 1.0, 0.3333, 0.2376], ["H", 0.3333, 1.0, 0.2596], ["H", 0.1667, 0.1667, 0.2596], ["H", 0.3333, 0.5, 0.2596], ["H", 0.5, 0.8333, 0.2596], ["H", 0.6667, 0.6667, 0.2596], ["H", 0.6667, 0.1667, 0.2596], ["H", 0.8333, 0.5, 0.2596], ["H", 0.0, 0.8333, 0.2596], ["H", 1.0, 0.3333, 0.2596], ["Ga", 0.8461, 0.0129, 0.9367], ["O", 0.0682, 0.2128, 0.7913], ["O", 0.9626, 0.5957, 0.8123], ["Mg", 0.67, 0.8517, 0.8907], ["O", 0.5247, 0.7426, 0.8083], ["O", 0.2524, 0.8022, 0.8114], ["O", 0.3079, 0.8183, 0.9178], ["Mg", 0.5115, 0.7366, 0.7649], ["Ga", 0.0524, 0.3101, 0.7592], ["Mg", 0.9908, 0.834, 0.9349], ["O", 0.0812, 0.7704, 0.7506], ["Mg", 0.9346, 0.5441, 0.8842], ["O", 0.4735, 0.2736, 0.8652], ["Ga", 0.1264, 0.6273, 0.8279], ["O", 0.6362, 0.0211, 0.6961], ["O", 0.498, 0.1588, 0.9173], ["O", 0.9949, 0.9947, 0.9596], ["Ga", 0.3371, 0.9966, 0.9407], ["Ga", 0.0282, 0.8898, 0.7287], ["Ga", 0.4741, 0.1859, 0.7775], ["Mg", 0.4747, 0.986, 0.7216], ["O", 0.0033, 0.5006, 0.9605], ["O", 0.3403, 0.9987, 0.8612], ["O", 0.9473, 0.7696, 0.6987], ["Ga", 0.2363, 0.8606, 0.7725], ["Ga", 0.6722, 0.4899, 0.659], ["O", 0.6544, 0.495, 0.9191], ["O", 0.4388, 0.115, 0.6949], ["O", 0.1207, 0.6704, 0.8663], ["O", 0.3081, 0.6402, 0.9567], ["O", 0.6579, 0.4938, 0.6973], ["Ga", 0.3436, 0.993, 0.6637], ["Ga", 0.8799, 0.682, 0.8324], ["Ga", 0.2374, 0.6141, 0.7463], ["Mg", 0.891, 0.4556, 0.7823], ["Mg", 0.9557, 0.6094, 0.7252], ["O", 0.207, 0.3183, 0.743], ["O", 0.0113, 0.8622, 0.8426], ["O", 0.3497, 0.6814, 0.6475], ["Mg", 0.9615, 0.9642, 0.8702], ["O", 0.5787, 0.0444, 0.819], ["O", 0.3625, 0.8508, 0.6885], ["O", 0.7822, 0.316, 0.6977], ["Ga", 0.1066, 0.2692, 0.884], ["Mg", 0.8381, 0.8452, 0.6668], ["O", 0.0591, 0.5898, 0.6928], ["Ga", 0.2441, 0.6648, 0.6811], ["Mg", 0.201, 0.9461, 0.829], ["Ga", 0.0275, 0.3053, 0.8192], ["O", 0.2832, 0.04, 0.789], ["O", 0.1745, 0.0591, 0.7344], ["Mg", 0.7714, 0.1015, 0.8413], ["O", 0.3302, 0.5701, 0.7727], ["Ga", 0.7099, 0.8242, 0.819], ["Mg", 0.833, 0.1696, 0.709], ["Ga", 0.505, 0.3163, 0.9388], ["Ga", 0.9383, 0.3938, 0.6723], ["O", 0.834, 0.3561, 0.9147], ["Ga", 0.6743, 0.1717, 0.9076], ["O", 0.852, 0.8772, 0.9101], ["O", 0.3488, 0.3577, 0.8005], ["O", 0.8159, 0.6635, 0.9593], ["O", 0.1655, 0.1478, 0.8698], ["O", 0.5301, 0.6755, 0.9111], ["O", 0.6775, 0.1714, 0.8682], ["Mg", 0.3651, 0.542, 0.8131], ["Ga", 0.3171, 0.1485, 0.889], ["Mg", 0.1675, 0.1565, 0.9405], ["O", 0.9884, 0.6503, 0.9204], ["O", 0.3477, 0.1624, 0.9626], ["O", 0.6743, 0.8584, 0.6438], ["O", 0.4638, 0.965, 0.9618], ["O", 0.5695, 0.6058, 0.7479], ["Mg", 0.6476, 0.1741, 0.6675], ["O", 0.0526, 0.4802, 0.7564], ["Ga", 0.3189, 0.4636, 0.9369], ["O", 0.1801, 0.3114, 0.6447], ["O", 0.4169, 0.7709, 0.8637], ["Mg", 0.98, 0.3201, 0.9399], ["Mg", 0.6072, 0.4825, 0.8779], ["O", 0.5031, 0.0023, 0.6438], ["Ga", 0.846, 0.9934, 0.7641], ["O", 0.8748, 0.1658, 0.7499], ["O", 0.2202, 0.4519, 0.9011], ["O", 0.3606, 0.3582, 0.6938], ["Mg", 0.7522, 0.6537, 0.7641], ["Mg", 0.5275, 0.5594, 0.7058], ["Ga", 0.5338, 0.1486, 0.845], ["O", 0.7632, 0.9136, 0.8545], ["O", 0.5694, 0.7414, 0.692], ["O", 0.8435, 0.1517, 0.9611], ["O", 0.5776, 0.135, 0.7554], ["O", 0.3367, 0.1541, 0.6434], ["O", 0.1697, 0.3327, 0.9599], ["O", 0.992, 0.5217, 0.6429], ["Ga", 0.1531, 0.6765, 0.942], ["Mg", 0.3878, 0.5907, 0.8785], ["O", 0.2876, 0.577, 0.7107], ["Mg", 0.3998, 0.4391, 0.7606], ["O", 0.9742, 0.2281, 0.8553], ["O", 0.6747, 0.0014, 0.9157], ["O", 0.7971, 0.5052, 0.7526], ["O", 0.6599, 0.9098, 0.7495], ["Ga", 0.4428, 0.3503, 0.831], ["O", 0.352, 0.3109, 0.918], ["Mg", 0.2029, 0.3782, 0.7039], ["Mg", 0.707, 0.117, 0.7827], ["O", 0.4843, 0.5034, 0.9601], ["O", 0.7905, 0.9994, 0.8012], ["O", 0.987, 0.9937, 0.6442], ["O", 0.6641, 0.8186, 0.959], ["O", 0.173, 0.4893, 0.8269], ["O", 0.0067, 0.1762, 0.9165], ["O", 0.7554, 0.6932, 0.8072], ["O", 0.1606, 0.8325, 0.9615], ["Ga", 0.5205, 0.8451, 0.6638], ["O", 0.5071, 0.4793, 0.6429], ["O", 0.6665, 0.3352, 0.6434], ["O", 0.4525, 0.2929, 0.7498], ["Mg", 0.4477, 0.8504, 0.8245], ["O", 0.8896, 0.8617, 0.7555], ["O", 0.4681, 0.5091, 0.8515], ["O", 0.1808, 0.8485, 0.6461], ["O", 0.8432, 0.2038, 0.6468], ["Ga", 0.8207, 0.4972, 0.9395], ["Mg", 0.0052, 0.6984, 0.6642], ["Mg", 0.3412, 0.1957, 0.7151], ["O", 0.6661, 0.3565, 0.962], ["O", 0.87, 0.9977, 0.6976], ["Ga", 0.6911, 0.8965, 0.711], ["Ga", 0.6478, 0.651, 0.9396], ["Mg", 0.4949, 0.8305, 0.9386], ["Mg", 0.6613, 0.3593, 0.7251], ["Mg", 0.2051, 0.1701, 0.771], ["O", 0.7949, 0.5661, 0.863], ["O", 0.3543, 0.8153, 0.7523], ["O", 0.0161, 0.2986, 0.6915], ["O", 0.5398, 0.2678, 0.8135], ["Ga", 0.2917, 0.8197, 0.8785], ["O", 0.8208, 0.6632, 0.6452], ["Ga", 0.3451, 0.3184, 0.6554], ["O", 0.8621, 0.2876, 0.8042], ["O", 0.2028, 0.0117, 0.9169], ["Mg", 0.9847, 0.1497, 0.6625]]}, "structure_after_r2scan": {"lattice_angstrom": [[9.567, 5.524, 0.0], [-9.567, 5.524, 0.0], [0.0, 0.0, 46.408]], "sites_fractional": [["Ga", 0.9988, 0.5006, 0.604], ["Ga", 0.1705, 0.8361, 0.6057], ["Ga", 0.0004, 0.9998, 0.6054], ["Ga", 0.1685, 0.3309, 0.6047], ["Ga", 0.3328, 0.6665, 0.6065], ["Ga", 0.3334, 0.1626, 0.603], ["Ga", 0.503, 0.5018, 0.6029], ["Ga", 0.6702, 0.8396, 0.6044], ["Ga", 0.5028, 0.0005, 0.6032], ["Ga", 0.6662, 0.3328, 0.6035], ["Ga", 0.8334, 0.6674, 0.6041], ["Ga", 0.8353, 0.1714, 0.6064], ["N", 0.1687, 0.6684, 0.5916], ["N", 0.3351, 0.9983, 0.5902], ["N", 0.1675, 0.1646, 0.5903], ["N", 0.3343, 0.5015, 0.5916], ["N", 0.4985, 0.8313, 0.5909], ["N", 0.4993, 0.3323, 0.5898], ["N", 0.6685, 0.6703, 0.5907], ["N", 0.8362, 0.0061, 0.5907], ["N", 0.669, 0.1677, 0.5907], ["N", 0.8322, 0.5009, 0.5901], ["N", 0.0021, 0.8326, 0.5915], ["N", 0.0036, 0.3355, 0.5914], ["Ga", 0.1675, 0.6674, 0.5493], ["Ga", 0.3332, 0.9994, 0.5484], ["Ga", 0.1663, 0.1662, 0.5487], ["Ga", 0.3329, 0.5004, 0.5491], ["Ga", 0.4995, 0.8325, 0.5489], ["Ga", 0.4999, 0.3329, 0.5483], ["Ga", 0.6673, 0.6677, 0.5487], ["Ga", 0.834, 0.0015, 0.5491], ["Ga", 0.6677, 0.1669, 0.5487], ["Ga", 0.8332, 0.5004, 0.5485], ["Ga", 0.0006, 0.8336, 0.5492], ["Ga", 0.0002, 0.3331, 0.5492], ["N", 0.0, 0.5, 0.5348], ["N", 0.1667, 0.8333, 0.5348], ["N", 0.0, 0.0, 0.5348], ["N", 0.1667, 0.3333, 0.5348], ["N", 0.3333, 0.6667, 0.5348], ["N", 0.3333, 0.1667, 0.5348], ["N", 0.5, 0.5, 0.5348], ["N", 0.6667, 0.8333, 0.5348], ["N", 0.5, 0.0, 0.5348], ["N", 0.6667, 0.3333, 0.5348], ["N", 0.8333, 0.6667, 0.5348], ["N", 0.8333, 0.1667, 0.5348], ["Ga", 0.0, 0.5, 0.4927], ["Ga", 0.1667, 0.8333, 0.4927], ["Ga", 0.0, 0.0, 0.4927], ["Ga", 0.1667, 0.3333, 0.4927], ["Ga", 0.3333, 0.6667, 0.4927], ["Ga", 0.3333, 0.1667, 0.4927], ["Ga", 0.5, 0.5, 0.4927], ["Ga", 0.6667, 0.8333, 0.4927], ["Ga", 0.5, 0.0, 0.4927], ["Ga", 0.6667, 0.3333, 0.4927], ["Ga", 0.8333, 0.6667, 0.4927], ["Ga", 0.8333, 0.1667, 0.4927], ["N", 0.1667, 0.6667, 0.4789], ["N", 0.3333, 1.0, 0.4789], ["N", 0.1667, 0.1667, 0.4789], ["N", 0.3333, 0.5, 0.4789], ["N", 0.5, 0.8333, 0.4789], ["N", 0.5, 0.3333, 0.4789], ["N", 0.6667, 0.6667, 0.4789], ["N", 0.8333, 1.0, 0.4789], ["N", 0.6667, 0.1667, 0.4789], ["N", 0.8333, 0.5, 0.4789], ["N", 0.0, 0.8333, 0.4789], ["N", 1.0, 0.3333, 0.4789], ["Ga", 0.1667, 0.6667, 0.4367], ["Ga", 0.3333, 1.0, 0.4367], ["Ga", 0.1667, 0.1667, 0.4367], ["Ga", 0.3333, 0.5, 0.4367], ["Ga", 0.5, 0.8333, 0.4367], ["Ga", 0.5, 0.3333, 0.4367], ["Ga", 0.6667, 0.6667, 0.4367], ["Ga", 0.8333, 1.0, 0.4367], ["Ga", 0.6667, 0.1667, 0.4367], ["Ga", 0.8333, 0.5, 0.4367], ["Ga", 0.0, 0.8333, 0.4367], ["Ga", 1.0, 0.3333, 0.4367], ["N", 0.0, 0.5, 0.4229], ["N", 0.1667, 0.8333, 0.4229], ["N", 0.0, 0.0, 0.4229], ["N", 0.1667, 0.3333, 0.4229], ["N", 0.3333, 0.6667, 0.4229], ["N", 0.3333, 0.1667, 0.4229], ["N", 0.5, 0.5, 0.4229], ["N", 0.6667, 0.8333, 0.4229], ["N", 0.5, 0.0, 0.4229], ["N", 0.6667, 0.3333, 0.4229], ["N", 0.8333, 0.6667, 0.4229], ["N", 0.8333, 0.1667, 0.4229], ["Ga", 0.0, 0.5, 0.3807], ["Ga", 0.1667, 0.8333, 0.3807], ["Ga", 0.0, 0.0, 0.3807], ["Ga", 0.1667, 0.3333, 0.3807], ["Ga", 0.3333, 0.6667, 0.3807], ["Ga", 0.3333, 0.1667, 0.3807], ["Ga", 0.5, 0.5, 0.3807], ["Ga", 0.6667, 0.8333, 0.3807], ["Ga", 0.5, 0.0, 0.3807], ["Ga", 0.6667, 0.3333, 0.3807], ["Ga", 0.8333, 0.6667, 0.3807], ["Ga", 0.8333, 0.1667, 0.3807], ["N", 0.1667, 0.6667, 0.3669], ["N", 0.3333, 1.0, 0.3669], ["N", 0.1667, 0.1667, 0.3669], ["N", 0.3333, 0.5, 0.3669], ["N", 0.5, 0.8333, 0.3669], ["N", 0.5, 0.3333, 0.3669], ["N", 0.6667, 0.6667, 0.3669], ["N", 0.8333, 1.0, 0.3669], ["N", 0.6667, 0.1667, 0.3669], ["N", 0.8333, 0.5, 0.3669], ["N", 0.0, 0.8333, 0.3669], ["N", 1.0, 0.3333, 0.3669], ["H", 0.3333, 1.0, 0.345], ["H", 0.1667, 0.1667, 0.345], ["H", 0.3333, 0.5, 0.345], ["H", 0.5, 0.8333, 0.345], ["H", 0.6667, 0.6667, 0.345], ["H", 0.6667, 0.1667, 0.345], ["H", 0.8333, 0.5, 0.345], ["H", 0.0, 0.8333, 0.345], ["H", 1.0, 0.3333, 0.345], ["Ga", 0.0001, 0.4991, 0.0008], ["Ga", 0.1654, 0.8343, 0.0015], ["Ga", 0.9969, 0.9982, 0.9995], ["Ga", 0.1653, 0.3325, 0.0001], ["Ga", 0.3297, 0.6626, 0.9981], ["Ga", 0.3346, 0.1655, 0.002], ["Ga", 0.496, 0.4991, 0.0009], ["Ga", 0.666, 0.8307, 0.9994], ["Ga", 0.4958, 0.9967, 0.0001], ["Ga", 0.6657, 0.3336, 0.001], ["Ga", 0.8304, 0.666, 0.9998], ["Ga", 0.8305, 0.1615, 0.9998], ["N", 0.1674, 0.6665, 0.0136], ["N", 0.3317, 0.9984, 0.0152], ["N", 0.165, 0.1653, 0.0135], ["N", 0.3304, 0.4995, 0.0138], ["N", 0.4976, 0.8285, 0.0128], ["N", 0.4995, 0.335, 0.0145], ["N", 0.6641, 0.6641, 0.0138], ["N", 0.8306, 0.9959, 0.014], ["N", 0.6644, 0.1648, 0.0133], ["N", 0.8342, 0.5012, 0.0138], ["N", 0.9968, 0.8319, 0.0138], ["N", 0.998, 0.3312, 0.0137], ["Ga", 0.1675, 0.6667, 0.0558], ["Ga", 0.3334, 0.9998, 0.0566], ["Ga", 0.166, 0.1664, 0.0558], ["Ga", 0.3328, 0.5004, 0.0559], ["Ga", 0.4996, 0.8322, 0.0553], ["Ga", 0.5001, 0.334, 0.0563], ["Ga", 0.6666, 0.6667, 0.0559], ["Ga", 0.8329, 0.9993, 0.0558], ["Ga", 0.6664, 0.1662, 0.0556], ["Ga", 0.8337, 0.5007, 0.0559], ["Ga", 0.9993, 0.8333, 0.0559], ["Ga", 0.9997, 0.3329, 0.0558], ["N", 0.0, 0.5, 0.0698], ["N", 0.1667, 0.8333, 0.0698], ["N", 0.0, 0.0, 0.0698], ["N", 0.1667, 0.3333, 0.0698], ["N", 0.3333, 0.6667, 0.0698], ["N", 0.3333, 0.1667, 0.0698], ["N", 0.5, 0.5, 0.0698], ["N", 0.6667, 0.8333, 0.0698], ["N", 0.5, 0.0, 0.0698], ["N", 0.6667, 0.3333, 0.0698], ["N", 0.8333, 0.6667, 0.0698], ["N", 0.8333, 0.1667, 0.0698], ["Ga", 0.0, 0.5, 0.1119], ["Ga", 0.1667, 0.8333, 0.1119], ["Ga", 0.0, 0.0, 0.1119], ["Ga", 0.1667, 0.3333, 0.1119], ["Ga", 0.3333, 0.6667, 0.1119], ["Ga", 0.3333, 0.1667, 0.1119], ["Ga", 0.5, 0.5, 0.1119], ["Ga", 0.6667, 0.8333, 0.1119], ["Ga", 0.5, 0.0, 0.1119], ["Ga", 0.6667, 0.3333, 0.1119], ["Ga", 0.8333, 0.6667, 0.1119], ["Ga", 0.8333, 0.1667, 0.1119], ["N", 0.1667, 0.6667, 0.1257], ["N", 0.3333, 1.0, 0.1257], ["N", 0.1667, 0.1667, 0.1257], ["N", 0.3333, 0.5, 0.1257], ["N", 0.5, 0.8333, 0.1257], ["N", 0.5, 0.3333, 0.1257], ["N", 0.6667, 0.6667, 0.1257], ["N", 0.8333, 1.0, 0.1257], ["N", 0.6667, 0.1667, 0.1257], ["N", 0.8333, 0.5, 0.1257], ["N", 0.0, 0.8333, 0.1257], ["N", 1.0, 0.3333, 0.1257], ["Ga", 0.1667, 0.6667, 0.1679], ["Ga", 0.3333, 1.0, 0.1679], ["Ga", 0.1667, 0.1667, 0.1679], ["Ga", 0.3333, 0.5, 0.1679], ["Ga", 0.5, 0.8333, 0.1679], ["Ga", 0.5, 0.3333, 0.1679], ["Ga", 0.6667, 0.6667, 0.1679], ["Ga", 0.8333, 1.0, 0.1679], ["Ga", 0.6667, 0.1667, 0.1679], ["Ga", 0.8333, 0.5, 0.1679], ["Ga", 0.0, 0.8333, 0.1679], ["Ga", 1.0, 0.3333, 0.1679], ["N", 0.0, 0.5, 0.1817], ["N", 0.1667, 0.8333, 0.1817], ["N", 0.0, 0.0, 0.1817], ["N", 0.1667, 0.3333, 0.1817], ["N", 0.3333, 0.6667, 0.1817], ["N", 0.3333, 0.1667, 0.1817], ["N", 0.5, 0.5, 0.1817], ["N", 0.6667, 0.8333, 0.1817], ["N", 0.5, 0.0, 0.1817], ["N", 0.6667, 0.3333, 0.1817], ["N", 0.8333, 0.6667, 0.1817], ["N", 0.8333, 0.1667, 0.1817], ["Ga", 0.0, 0.5, 0.2239], ["Ga", 0.1667, 0.8333, 0.2239], ["Ga", 0.0, 0.0, 0.2239], ["Ga", 0.1667, 0.3333, 0.2239], ["Ga", 0.3333, 0.6667, 0.2239], ["Ga", 0.3333, 0.1667, 0.2239], ["Ga", 0.5, 0.5, 0.2239], ["Ga", 0.6667, 0.8333, 0.2239], ["Ga", 0.5, 0.0, 0.2239], ["Ga", 0.6667, 0.3333, 0.2239], ["Ga", 0.8333, 0.6667, 0.2239], ["Ga", 0.8333, 0.1667, 0.2239], ["N", 0.1667, 0.6667, 0.2376], ["N", 0.3333, 1.0, 0.2376], ["N", 0.1667, 0.1667, 0.2376], ["N", 0.3333, 0.5, 0.2376], ["N", 0.5, 0.8333, 0.2376], ["N", 0.5, 0.3333, 0.2376], ["N", 0.6667, 0.6667, 0.2376], ["N", 0.8333, 1.0, 0.2376], ["N", 0.6667, 0.1667, 0.2376], ["N", 0.8333, 0.5, 0.2376], ["N", 0.0, 0.8333, 0.2376], ["N", 1.0, 0.3333, 0.2376], ["H", 0.3333, 1.0, 0.2596], ["H", 0.1667, 0.1667, 0.2596], ["H", 0.3333, 0.5, 0.2596], ["H", 0.5, 0.8333, 0.2596], ["H", 0.6667, 0.6667, 0.2596], ["H", 0.6667, 0.1667, 0.2596], ["H", 0.8333, 0.5, 0.2596], ["H", 0.0, 0.8333, 0.2596], ["H", 1.0, 0.3333, 0.2596], ["Ga", 0.8496, 0.017, 0.9365], ["O", 0.0747, 0.2205, 0.7925], ["O", 0.965, 0.6006, 0.8123], ["Mg", 0.6736, 0.8566, 0.8909], ["O", 0.5277, 0.7485, 0.8083], ["O", 0.254, 0.8058, 0.8112], ["O", 0.3098, 0.8219, 0.9177], ["Mg", 0.5149, 0.7397, 0.7649], ["Ga", 0.0549, 0.3141, 0.7605], ["Mg", 0.9934, 0.838, 0.9349], ["O", 0.0778, 0.7722, 0.7509], ["Mg", 0.9368, 0.5482, 0.8842], ["O", 0.4754, 0.2785, 0.8654], ["Ga", 0.1288, 0.6327, 0.8281], ["O", 0.6426, 0.0301, 0.6965], ["O", 0.5, 0.1617, 0.9173], ["O", 0.9975, 0.9982, 0.9596], ["Ga", 0.3393, 0.9999, 0.9406], ["Ga", 0.0225, 0.8897, 0.729], ["Ga", 0.4745, 0.1877, 0.778], ["Mg", 0.4781, 0.9892, 0.7217], ["O", 0.0049, 0.504, 0.9604], ["O", 0.3419, 0.0033, 0.8612], ["O", 0.9474, 0.771, 0.6985], ["Ga", 0.2345, 0.8626, 0.7725], ["Ga", 0.6726, 0.4888, 0.6591], ["O", 0.6561, 0.4979, 0.9191], ["O", 0.4302, 0.1105, 0.696], ["O", 0.1229, 0.6763, 0.8663], ["O", 0.3097, 0.6429, 0.9565], ["O", 0.6574, 0.4919, 0.6974], ["Ga", 0.3472, 0.9942, 0.6639], ["Ga", 0.882, 0.6862, 0.8324], ["Ga", 0.2389, 0.6179, 0.7464], ["Mg", 0.8941, 0.4606, 0.7823], ["Mg", 0.9555, 0.6123, 0.725], ["O", 0.2078, 0.3235, 0.7435], ["O", 0.0132, 0.8676, 0.842], ["O", 0.3484, 0.6785, 0.6472], ["Mg", 0.9643, 0.9699, 0.8698], ["O", 0.581, 0.0501, 0.819], ["O", 0.3713, 0.8513, 0.688], ["O", 0.7869, 0.3203, 0.6971], ["Ga", 0.1088, 0.2739, 0.8842], ["Mg", 0.8373, 0.8448, 0.667], ["O", 0.062, 0.594, 0.6929], ["Ga", 0.2467, 0.6665, 0.6813], ["Mg", 0.203, 0.95, 0.8289], ["Ga", 0.0314, 0.3119, 0.82], ["O", 0.2845, 0.0418, 0.7891], ["O", 0.1661, 0.0605, 0.735], ["Mg", 0.7738, 0.1077, 0.8413], ["O", 0.3325, 0.5766, 0.7731], ["Ga", 0.7126, 0.8291, 0.8193], ["Mg", 0.8389, 0.1756, 0.7096], ["Ga", 0.5068, 0.3186, 0.9387], ["Ga", 0.9442, 0.3994, 0.6725], ["O", 0.8362, 0.3595, 0.9147], ["Ga", 0.6765, 0.1751, 0.9077], ["O", 0.855, 0.8815, 0.91], ["O", 0.3536, 0.3671, 0.8012], ["O", 0.818, 0.6666, 0.9592], ["O", 0.1677, 0.1532, 0.8698], ["O", 0.5331, 0.6801, 0.9112], ["O", 0.6791, 0.1757, 0.8684], ["Mg", 0.3679, 0.5489, 0.8135], ["Ga", 0.3185, 0.1524, 0.8888], ["Mg", 0.1701, 0.16, 0.9406], ["O", 0.9906, 0.6541, 0.9203], ["O", 0.3495, 0.1648, 0.9625], ["O", 0.6739, 0.8582, 0.6433], ["O", 0.4656, 0.9677, 0.9616], ["O", 0.5699, 0.6065, 0.748], ["Mg", 0.6593, 0.1753, 0.666], ["O", 0.0544, 0.4836, 0.7567], ["Ga", 0.3206, 0.4668, 0.937], ["O", 0.1809, 0.3096, 0.6443], ["O", 0.4193, 0.7767, 0.8636], ["Mg", 0.982, 0.3236, 0.94], ["Mg", 0.6103, 0.4876, 0.8781], ["O", 0.5058, 0.0037, 0.6436], ["Ga", 0.8435, 0.9938, 0.764], ["O", 0.8792, 0.1689, 0.7504], ["O", 0.2237, 0.4565, 0.9012], ["O", 0.3599, 0.3571, 0.6941], ["Mg", 0.7507, 0.6521, 0.7646], ["Mg", 0.5302, 0.5611, 0.7061], ["Ga", 0.5359, 0.1539, 0.8452], ["O", 0.7666, 0.9191, 0.8547], ["O", 0.5749, 0.7438, 0.6919], ["O", 0.8466, 0.1551, 0.961], ["O", 0.5834, 0.1455, 0.7554], ["O", 0.3389, 0.1543, 0.6434], ["O", 0.1719, 0.3356, 0.96], ["O", 0.9943, 0.524, 0.6427], ["Ga", 0.1549, 0.6804, 0.9419], ["Mg", 0.3907, 0.5966, 0.8786], ["O", 0.29, 0.5798, 0.711], ["Mg", 0.3994, 0.4432, 0.7612], ["O", 0.9757, 0.2342, 0.8559], ["O", 0.6769, 0.0051, 0.9157], ["O", 0.7974, 0.5057, 0.7526], ["O", 0.6579, 0.9144, 0.7492], ["Ga", 0.4487, 0.3583, 0.8313], ["O", 0.3535, 0.3138, 0.9181], ["Mg", 0.2048, 0.381, 0.7044], ["Mg", 0.7097, 0.1228, 0.7829], ["O", 0.4859, 0.5066, 0.9601], ["O", 0.7915, 0.0031, 0.8011], ["O", 0.9848, 0.9928, 0.644], ["O", 0.6662, 0.8214, 0.959], ["O", 0.1763, 0.4957, 0.8275], ["O", 0.0093, 0.1801, 0.9166], ["O", 0.756, 0.6961, 0.8076], ["O", 0.1626, 0.8356, 0.9615], ["Ga", 0.5197, 0.8413, 0.6633], ["O", 0.5075, 0.4776, 0.6428], ["O", 0.6686, 0.3352, 0.6432], ["O", 0.4376, 0.2873, 0.7514], ["Mg", 0.4501, 0.8561, 0.8244], ["O", 0.8815, 0.8585, 0.7551], ["O", 0.474, 0.5167, 0.852], ["O", 0.1844, 0.8491, 0.6462], ["O", 0.8455, 0.2039, 0.6461], ["Ga", 0.8226, 0.5003, 0.9394], ["Mg", 0.0075, 0.7014, 0.6641], ["Mg", 0.3352, 0.193, 0.7157], ["O", 0.6676, 0.3595, 0.9619], ["O", 0.8721, 0.9997, 0.6976], ["Ga", 0.6921, 0.9017, 0.7107], ["Ga", 0.6492, 0.6537, 0.9398], ["Mg", 0.4975, 0.8339, 0.9385], ["Mg", 0.6654, 0.3588, 0.7248], ["Mg", 0.2111, 0.1762, 0.7712], ["O", 0.7973, 0.5701, 0.8631], ["O", 0.3518, 0.8195, 0.7517], ["O", 0.0196, 0.3014, 0.6911], ["O", 0.5415, 0.2723, 0.8137], ["Ga", 0.2943, 0.8249, 0.8785], ["O", 0.8211, 0.6623, 0.6452], ["Ga", 0.3454, 0.3174, 0.6557], ["O", 0.866, 0.2932, 0.8046], ["O", 0.2049, 0.0153, 0.9167], ["Mg", 0.9856, 0.15, 0.6625]]}, "definitions": "The barrier for holes is the channel's valence edge less the insulator's, and that for electrons is the insulator's conduction edge less the channel's. By our own rule, the glass's valence edge passes over one filled level for every 20 anions, which in oxides usually puts it 0.2 to 0.7 eV under the highest, and with nitrogen can put it further. Its conduction edge passes over up to as many empty levels that are spread over fewer than ten atoms.", "notes_on_the_results": {"known_limit": "Against 12 measured cases on GaN and SiC, ten of this method's conduction edges were within about 0.8 eV, as often high as low. MgO's was about 3 eV too low, and that of an oxide of Al and Ti 1.5 eV too high. So a change in the barrier for electrons between insulators was no better than predicting none. "}, "run_times": ["r²SCAN and HSE06 on the channel's crystal (4 atoms): 11 s on 16 vCPUs (Intel Xeon).", "melt, quench and vibrations of the glass with PET-MAD, 6 runs (126 atoms): 2,463 to 2,593 s each on 4 vCPUs (AMD EPYC).", "r²SCAN relaxation of the glass in the DFT code, 6 runs (126 atoms): 100 to 519 s each on 16 vCPUs (AMD EPYC).", "levels of the glass in the DFT code, once with HSE06 and twice with dielectric-dependent PBE0, 6 runs (126 atoms): 366 to 614 s each on 16 vCPUs (AMD EPYC, Intel Xeon).", "melt and quench of the insulator on the channel with PET-MAD, 10 runs (312 atoms): 720 to 2,148 s each on 16 vCPUs (AMD EPYC, Intel Xeon).", "r²SCAN relaxation of the stack in the DFT code, 10 runs (402 atoms): 338 to 691 s each on 16 vCPUs (AMD EPYC, Intel Xeon)."]}